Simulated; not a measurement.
{"material": "amorphous Sb₄₁Te₅₉", "family": "selector and phase-change alloys", "design": {"base": "Sb", "second": "Te", "second_percent": 59, "third": null, "third_percent": 0, "fourth": null, "fourth_percent": 0}, "nominal_atomic_percent": {"Sb": 41.0, "Te": 59.0}, "method": "A learned potential (a NEP) cooled 6 melts of about 100 atoms (starting temperature 1200 K) at 2.1 K/ps, under 0.3 GPa, and another, PET-MAD, annealed them. r²SCAN+rVV10 then relaxed each glass's atoms and volume at 0 K. The melts were cooled under a load, which was chosen to bring six trial glasses near their measured densities. So fast a quench leaves more disorder than a real glass has, and the composition may really crystallise or unmix. The cells were relaxed in r²SCAN+rVV10 at one k-point, without spin, first by VASP and then more tightly by our DFT code, which moved a cell's atoms by up to 0.10 Å. The density, the neighbours, the spectrum and HSE06's levels are our DFT code's, of the cells as it left them. The moduli, the formation energy and any dielectric constant are VASP's, of the cells as VASP had left them. A cell counts as relaxed if no force is over 0.15 eV/Å. A learned potential proposes how the ions follow a strain or a field, and directions in which it slides are pinned. That can leave one cell's modulus a fifth too high. The moduli are Voigt's averages, an upper bound. Neighbours are counted within 0.4 Å of the sum of their covalent radii but not across four-membered rings, and their means are over the atoms. The mean bond length averages each kind of bond's median. The formation energy is from the elements' crystals and molecules, whose runs had their own cutoff and k-meshes, with no correction. The electrons' responses are plain r²SCAN's. The spectrum is our DFT code's, of independent electrons on a 2×2×2 mesh, with the empty bands raised by HSE06's shift. Tauc's line is fitted where α is 100,000 to 400,000 per cm. The index is at 1550 nm, from that spectrum alone. The index leaves out the defects' absorption, below the Tauc gap or under 0.25 eV in r²SCAN. From that cut up to the foot of the range of Tauc's fit, or to 0.2 eV above the cut if that is higher, ε₂ is capped by a curve of Tauc's form, (1 − cut/E)², which is scaled to meet the spectrum there, so that ε₂ falls to zero with no step. That shape is a choice. The index's standard error holds the cut and the cap still. A nearly gapless cell's index can be a fifth from the others'. In plain r²SCAN the mean gap of the cells is 0.51 eV at Γ, but 0.33 eV on the spectrum's mesh, so a gap at Γ can overstate a cell's band gap.", "check_against_measurements": {"summary": "Against measurements on chalcogenide films and glasses, this method's mean error, and its root-mean-square error in a change, were: density 3% low and 4% (32 cases, and 1 with no value); Young's modulus 14% low and 20% (32 cases); index 7% high and 11% (18 cases); dielectric constant κ 4% high and 24% (8 cases, and 2 with no value); Tauc gap 22% low and 29% (27 cases). Over amorphous materials of all sorts, they were 1% high and 2% for 50 bond lengths, and 1% high and 13% for 53 coordination numbers. Between like materials the Tauc gap did no better than predicting no change. There were too few cases to judge dielectric constant κ. No formation energy or thermal conductivity was compared. The check didn't have the cap on the spectrum, or our DFT code's relaxation, spectra and levels, so the errors with those are untested.", "properties": {"density": {"bar": "met", "least_change_taken_as_resolved": "10%"}, "Young's modulus": {"bar": "missed, with an error in a change of 20%, against a bar of 13% and 44% for predicting no change", "least_change_taken_as_resolved": "22%"}, "refractive index": {"bar": "missed, with an error in a change of 11%, against a bar of 3.5% and 22% for predicting no change", "least_change_taken_as_resolved": "13%"}, "mean bond length": {"bar": "missed, with an error in a change of 2.7% among films, against a bar of 2% and 22% for predicting no change", "least_change_taken_as_resolved": "4%"}, "mean coordination number": {"bar": "missed, with an error in a change of 13% (15% among films), against a bar of 10% and 69% for predicting no change", "least_change_taken_as_resolved": "17%"}}, "failed": {"Tauc gap, between like materials": "an error in a change of 29%, against a bar of 9% and 24% for predicting no change"}}, "caution": "Some of these results are doubtful; see the notes after them.", "density_g_per_cm3": {"mean": 5.856, "standard_error": 0.025, "cells": 5}, "youngs_modulus_gpa": null, "refractive_index": {"mean": 4.851, "standard_error": 0.1, "cells": 5}, "tauc_gap_ev": {"mean": 0.72, "standard_error": 0.037, "cells": 5}, "mean_coordination": {"mean": 2.594, "standard_error": 0.022, "cells": 5}, "mean_bond_length_angstrom": {"mean": 2.878, "standard_error": 0.004, "cells": 5}, "formation_energy_ev_per_atom": {"mean": 0.009, "standard_error": 0.002, "cells": 5}, "reuss_lower_bound_on_youngs_modulus_gpa": null, "neighbours": {"Sb": {"Sb": {"number": 0.32, "median_distance_angstrom": 2.932}, "Te": {"number": 2.898, "median_distance_angstrom": 2.878}}, "Te": {"Sb": {"number": 2.017, "median_distance_angstrom": 2.878}, "Te": {"number": 0.142, "median_distance_angstrom": 2.801}}}, "spectrum": {"note": "Near and below the gap it includes the defect states that so fast a quench leaves. There one cell's transition can dominate, and so coarse a mesh can exaggerate it.", "photon_energy_ev": [0.2, 0.7, 1.2, 1.7, 2.2, 2.7, 3.2, 3.7], "epsilon_2": [0.0, 1.901, 9.518, 18.975, 23.478, 22.674, 19.107, 14.822]}, "each_cells_hse06_gap_between_levels_at_gamma_ev": [0.879, 0.431, 0.512, 0.929, 0.893], "hse06_shift_of_the_spectrum_ev": 0.257, "each_cells_refractive_index": [4.647, 5.001, 5.158, 4.733, 4.7], "notes_on_the_results": {"why_null": "Values of youngs_modulus_gpa and reuss_lower_bound_on_youngs_modulus_gpa that aren't known to be sound are left out.", "remarks": ["5 of the 6 melts showed Bragg peaks at first, and ended amorphous only when cooled again, faster.", "1 of the 6 melts ended with crystallites or stacked layers, and is left out.", "Cell 2 gave no response to a field. As VASP had left it, its gap in r²SCAN is under 0.25 eV, which is too narrow for a finite field.", "Cell 4 gave no response to a field. As VASP had left it, its gap in r²SCAN is under 0.25 eV, which is too narrow for a finite field.", "HSE06's highest filled and lowest empty levels at Γ may be a defect's.", "HSE06's shift is how much further apart it puts the six levels on each side of the gap, on average, than r²SCAN does.", "Tauc's line is fitted to the cells' mean r²SCAN spectrum of independent electrons, raised by HSE06's shift, where α is 100,000 to 400,000 cm⁻¹.", "The cells that have a spectrum have a mean density of 5.856 g/cm³.", "These cells' mean spectrum absorbs at the index's wavelength (α is about 20,000 cm⁻¹, before any cap), so that figure is the real part.", "The index depends on the place and the shape of its cut. With a linear ramp from 0.2 eV below the cut to 0.2 eV above it, in place of the cap, it would be 4.866."]}, "run_times": ["melt and quench on a learned NEP in LAMMPS, and an anneal on PET-MAD-S 1.6, 6 runs (98 to 102 atoms): 981 to 1,382 s each on 4 vCPUs (AMD EPYC).", "r²SCAN+rVV10 relaxation in our DFT code, 5 runs (98 to 102 atoms): 75 to 80 s each on 8 vCPUs (AMD EPYC).", "r²SCAN optical spectrum and HSE06 levels in our DFT code, 5 runs (98 to 102 atoms): 133 to 476 s each on 16 vCPUs (AMD EPYC, Intel Xeon)."]}